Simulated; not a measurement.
{"formula": "NaAgPo", "space_group": "P4/nmm", "property": "orbital make-up of the electronic states", "method": {"name": "r²SCAN+rVV10, with Löwdin's projections of the states", "program": "our DFT code", "known_error": "In our tests on 61 crystals, our DFT code and VASP agreed within 0.05 eV on a centre and 1 point on a share nine times in ten, but another choice of orbitals often changes a share by 10 to 60% of itself, and typically moves a centre by 0.1 eV, or by 0.3 for an early metal's d and 0.7 for a metal's p."}, "notes": ["Our DFT code projects the states on free atoms' orbitals, made orthogonal by Löwdin's method, and our own script averages over energy, so counts and shares are approximate.", "A shell's centre is the mean energy of the middle 80% of its filled states, over all its element's atoms, and its marks are the means around their 10% and 90% points. Its count includes its share of the bonds, so a formally empty shell has one too.", "Energies are from the valence-band top, and states are counted down to −12 eV, or −17 for Po 6p. A shell may have gaps between its marks, so its centre is a mean and needn't be a level. Weight in a distant band can pull a mark far out, and the centre too.", "The shares of the highest filled and the lowest empty state are means over any states that are degenerate with them. Those within 0.3 eV can differ, since a flatter band nearby can outweigh that state.", "These states are calculated without spin–orbit coupling, which would split Po 6p, and could mix or swap the make-up of the band edges.", "The remaining notes are on the crystal's structure and ground state.", "Rough estimates, from structures that learned potentials relaxed, put some other structures of this formula higher, and DFT didn't calculate them.", "Nearly all the compounds of Po from which the hull is built are copies of like elements' compounds, so a missing competing phase is likelier than usual.", "Without spin–orbit coupling, the gap in r²SCAN+rVV10 of a compound of Pb, Bi or Po can be far wider than the real one, as it is in PbTe and Bi₂Te₃."], "caution": "Some of these results are doubtful; see the notes after them.", "values": {"filled_shells": {"Ag 4d": {"electrons_per_atom": 9.9, "centre_eV": -4.36, "lower_mark_eV": -5.0, "upper_mark_eV": -3.1}, "Po 6p": {"electrons_per_atom": 5.0, "centre_eV": -2.38, "lower_mark_eV": -4.8, "upper_mark_eV": -0.7}}, "shares_within_0.3_eV_of_the_valence_band_top_percent": {"Po 6p": 85, "Ag 4d": 13, "the rest": 2}, "shares_within_0.3_eV_of_the_conduction_band_bottom_percent": {"Po 6p": 20, "Ag 4d": 1, "the rest": 79}, "shares_of_the_highest_filled_state_percent": {"Po 6p": 86, "Ag 4d": 13, "the rest": 1}, "shares_of_the_lowest_empty_state_percent": {"Po 6p": 11, "the rest": 89}}, "structure": {"origin_choice": 2, "cell": {"a": 4.596, "c": 7.579}, "sites": [["Na", "2c", 0.25, 0.25, 0.3176], ["Ag", "2a", 0.75, 0.25, 0], ["Po", "2c", 0.25, 0.25, 0.7476]], "relaxed_in": "r²SCAN+rVV10", "starting_structure": "a guess, made by putting other elements into another crystal's structure, with its cell estimated from like compounds, by learned potentials and a fit to DFT's volumes"}, "ground_state": {"method": "r²SCAN+rVV10", "program": "our DFT code", "energy_above_hull_meV_per_atom": 0, "magnetic_order": "none"}, "notes_on_the_results": {"notes": ["At the conduction-band bottom the band is so light that few k-points lie near it, so the shares within 0.3 eV of it may be off by 10 points.", "The rest of the states lies in shells that aren't named, such as most elements' outer s, or in no orbital, as between the atoms. At the conduction-band bottom it is so large that the named shells are a poor description. Most metals' empty p shells aren't projected on, so their neighbours' counts and shares take in part of that weight."]}, "run_times": {"this_property": ["Our DFT code, r²SCAN+rVV10 single point with density of states (6 atoms, 320 k-points, 1,152-point k-mesh for the density of states): 18 s on 16 vCPUs (Intel Xeon)."]}}